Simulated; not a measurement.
{"formula": "TcPO5", "space_group": "C2/c", "property": "band gap", "method": {"name": "HSE06, without phonons or spin–orbit coupling", "program": "dft", "known_error": "In our one test on a magnet of a 4d or 5d metal HSE06's gap was about 2 eV wider than the measured one, and in 44 magnetic insulators of 3d metals it missed by 0.7 eV on average."}, "notes": ["HSE06's band edges were sought on its k-mesh, at points where the ground state's bands lie at or near their edges, and where its own levels pointed to a narrower gap. So a place that symmetry doesn't fix is usually taken from those bands, and is only rough.", "An atomic sphere holds only a third to three quarters of a 4d or 5d ion's spin.", "Coordinates of k are in the reciprocal axes of the conventional cell.", "The remaining notes are on the crystal's structure and ground state.", "r²SCAN can choose the wrong magnetic order, or give one to a crystal that really has none."], "caution": "Some of these results are doubtful; see the notes after them.", "structure": {"cell": {"a": 12.175, "b": 12.625, "c": 5.215, "beta": 89.93}, "sites": [["Tc", "8f", 0.1485, 0.0968, 0.2525], ["P", "8f", 0.1182, 0.2717, 0.7748], ["O", "4e", 0, 0.077, 0.25], ["O", "4e", 0, 0.6745, 0.25], ["O", "8f", 0.1268, 0.1852, 0.5786], ["O", "8f", 0.129, 0.2325, 0.0497], ["O", "8f", 0.1694, 0.0187, 0.965], ["O", "8f", 0.1942, 0.3655, 0.7251]], "relaxed_in": "r²SCAN", "starting_structure": "a guess, made by putting other elements into another crystal's structure, and relaxing or resizing it with learned potentials"}, "values": {"band_gap_eV": 1.22, "gap_type": "indirect", "valence_top_at": "zone-boundary point k = (0.5, 0.5, 0.5)", "conduction_bottom_at": "near k = (0.84, 0.06, −0.04)", "least_direct_gap_eV": 1.27, "least_direct_gap_at": "zone-boundary point k = (0.5, 0.5, 0.5)", "sizes_of_the_largest_moments_within_atomic_spheres_μB": {"Tc": 0.79, "O": 0.18}}, "ground_state": {"method": "r²SCAN", "program": "dft", "energy_above_hull_meV_per_atom": 0, "band_gap_eV": 0.2, "magnetic_order": "antiferromagnetic"}, "notes_on_the_results": {"notes": ["HSE06 can hold up moments and open a false gap in a compound of a 4d or 5d metal that is really a metal, as many ruthenates and molybdates are."]}, "run_times": {"this_property": ["HSE06 single point with band energies, 2 runs (28 atoms, 16 k-points, spin-polarised): 62 s (bands at 7 k-points) and 3.6 min (bands at 3 k-points) on 16 vCPUs."]}}